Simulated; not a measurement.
{"formula": "RhIr2Zn5", "space_group": "I4/mmm", "property": "orbital make-up of the electronic states", "method": {"name": "r²SCAN, with Löwdin's projections of the states", "program": "our DFT code", "known_error": "In our tests on 61 crystals, our DFT code and VASP agreed within 0.05 eV on a centre and 1 point on a share nine times in ten, but another choice of orbitals often changes a share by 10 to 60% of itself, and typically moves a centre by 0.1 eV, or by 0.3 for an early metal's d and 0.7 for a metal's p."}, "notes": ["Our DFT code projects the states on free atoms' orbitals, made orthogonal by Löwdin's method, and our own script averages over energy, so counts and shares are approximate.", "A shell's centre is the mean energy of the middle 80% of its filled states, over all its element's atoms, and its marks are the means around their 10% and 90% points. Its count includes its share of the bonds, so a formally empty shell has one too.", "In our tests against measurement (in arXiv:1505.05245 and arXiv:2007.11150), r²SCAN put the d states of Zn and Cd 1.6 to 3.2 eV too high.", "Energies are from the Fermi level, and states are counted down to −12 eV, or −17 for Zn 3d. A shell may have gaps between its marks, so its centre is a mean and needn't be a level. Weight in a distant band can pull a mark far out, and the centre too.", "Densities of states are of both spins, and are converged to about 5%, except beside narrow peaks and in dips. Those at the Fermi level are averaged over about 0.1 eV, so beside a steep edge they take in its tail.", "These states are calculated without spin–orbit coupling, which would split Ir 5d."], "caution": "Some of these results are doubtful; see the notes after them.", "structure": {"cell": {"a": 5.99, "c": 6.006}, "sites": [["Rh", "2a", 0, 0, 0], ["Ir", "4c", 0, 0.5, 0], ["Zn", "2b", 0, 0, 0.5], ["Zn", "8f", 0.25, 0.25, 0.25]], "relaxed_in": "r²SCAN", "starting_structure": "a calculated one from the Alexandria database"}, "values": {"filled_shells": {"Rh 4d": {"electrons_per_atom": 8.8, "centre_eV": -2.3, "lower_mark_eV": -5.1, "upper_mark_eV": -0.9}, "Ir 5d": {"electrons_per_atom": 8.5, "centre_eV": -2.64, "lower_mark_eV": -5.7, "upper_mark_eV": -0.9}, "Zn 3d": {"electrons_per_atom": 10.0, "centre_eV": -7.44, "lower_mark_eV": -8.3, "upper_mark_eV": -6.6}}, "states_at_the_fermi_level_per_eV_per_atom": 0.29, "mean_states_per_eV_per_atom_in_ranges_from_the_fermi_level": {"−1.5 to 0 eV": 0.69, "−0.3 to 0 eV": 0.22, "0 to 0.3 eV": 0.29, "0 to 1.5 eV": 0.31}, "shares_at_the_fermi_level_percent": {"Ir 5d": 33, "Rh 4d": 16, "Zn 3d": 3, "the rest": 47}, "states_at_the_fermi_level_per_eV_per_atom_of_its_element": {"Rh 4d": 0.37, "Ir 5d": 0.38, "Zn 3d": 0.016}}, "ground_state": {"method": "r²SCAN", "program": "our DFT code", "energy_above_hull_meV_per_atom": 23, "magnetic_order": "none"}, "notes_on_the_results": {"notes": ["Within 1.5 eV of the Fermi level the density of states, per eV and atom and averaged over about 0.1 eV, is highest (1.26) at −1.05 eV. Within 1.5 eV of the Fermi level it is lowest (0.18) at −0.30 eV.", "The rest of the states lies in shells that aren't named, such as most elements' outer s, or in no orbital, as between the atoms. At the Fermi level it is so large that the named shells are a poor description. Most metals' empty p shells aren't projected on, so their neighbours' counts and shares take in part of that weight."]}, "run_times": {"this_property": ["Our DFT code, r²SCAN single point with density of states (8 atoms, 9×9×9 k-mesh, 16×16×16 k-mesh for the density of states): 14 s on 16 vCPUs (AMD EPYC)."]}}